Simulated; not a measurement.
{"material": "amorphous Ga₁O₁.₂₉N₀.₁₄ on GaN", "family": "amorphous insulators on GaN and silicon carbide", "design": {"channel": "GaN", "host": "Ga", "guest": null, "share": 0.1, "nitrogen": 0.1}, "what": "one periodic stack of amorphous Ga₁O₁.₂₉N₀.₁₄ and GaN(0001), with two interfaces", "formula": "Ga175H18N129O78", "method": "Quenched from the melt with the learned potential PET-MAD, and partly relaxed in r²SCAN with the channel's inner planes held. The barriers use this stack's line-up, HSE06 edges for the channel, and dielectric-dependent PBE0 edges for the vibrating glass. The channel is two mirrored halves, whose backs are capped with hydrogen and face each other across a gap.", "check_against_measurements": {"summary": "Barriers for holes were compared with 18 photoemission values from three groups, mostly of simple oxides on GaN. A change of insulator within one group's values was 0.63 eV off, against 1.03 eV for predicting no change, but among the metal oxides alone it was hardly better than predicting no change. Barriers for electrons failed the same check (1.6 eV off, no better than no change), and oxynitrides, the interface's own dipole and the other properties are unchecked.", "properties": {"barrier for holes": {"bar": "missed, with an error in a change of 0.63 eV, where 0.5 was allowed and predicting no change gives 1.03", "least_change_taken_as_resolved": "0.65 eV"}}, "failed": {"barrier for electrons": "an error in a change of 1.63 eV, against a bar of 0.50 and 1.60 for predicting no change"}}, "known_limit": "Against 12 measured cases on GaN and SiC, ten of this method's conduction edges were within about 0.8 eV, as often high as low. MgO's was about 3 eV too low, and that of an oxide of Al and Ti 1.5 eV too high. So a change in the barrier for electrons between insulators was no better than predicting none.", "caveats": ["By our own rule, a cell is partly crystallised if its cations' strongest Bragg peak is over half a perfect crystal's. Glassy ones have 0.15 to 0.4 of it, and some lie between.", "The hybrid's gaps of these glasses can miss those of real films by about 2 eV either way. Silica's is 9.9 eV against a measured 8.9 (Afanas'ev and Stesmans, 2000), and MgO's barriers on GaN are 2.3 eV for holes and 0.1 for electrons, against a measured 1.2 and 2.8 (Supardan and colleagues, 2019)."], "against_photoemission": "This very pair wasn't compared. In the check's Ga₂O₃ on GaN, the insulator's conduction edge over the channel's valence edge is 0.38 eV below one group's measured value, and the barrier for holes is within 0.1 eV of one group's measured value. Nitrogen moves the valence edge, and this design may miss by another amount.", "quench_ps": 14.1, "partly_crystallised": false, "strongest_bragg_peak_of_the_cations": 0.23, "barriers_ev": {"electrons": 0.292, "holes": 0.839}, "r2scan_gap_at_one_k_point_ev": 1.518, "largest_force_left_ev_angstrom": 0.046, "structure_from_learned_potential": {"lattice_angstrom": [[9.567, 5.524, 0.0], [-9.567, 5.524, 0.0], [0.0, 0.0, 48.611]], "sites_fractional": [["Ga", 0.0011, 0.4942, 0.5759], ["Ga", 0.1685, 0.8315, 0.575], ["Ga", 0.9989, 0.9993, 0.5748], ["Ga", 0.1734, 0.3382, 0.5754], ["Ga", 0.3335, 0.6659, 0.5758], ["Ga", 0.3269, 0.1617, 0.5789], ["Ga", 0.5039, 0.5056, 0.5761], ["Ga", 0.6642, 0.8364, 0.5762], ["Ga", 0.4964, 0.9977, 0.5778], ["Ga", 0.661, 0.3365, 0.5815], ["Ga", 0.8383, 0.668, 0.5764], ["Ga", 0.8392, 0.1718, 0.5766], ["N", 0.1655, 0.6629, 0.5629], ["N", 0.3333, 0.0008, 0.5634], ["N", 0.1663, 0.1667, 0.5636], ["N", 0.3395, 0.5035, 0.5623], ["N", 0.4992, 0.8352, 0.563], ["N", 0.4968, 0.3318, 0.5656], ["N", 0.6732, 0.6725, 0.5641], ["N", 0.8323, 0.0016, 0.5632], ["N", 0.6666, 0.1711, 0.5673], ["N", 0.8297, 0.4949, 0.565], ["N", 0.0014, 0.8329, 0.5632], ["N", 0.0036, 0.3329, 0.5624], ["Ga", 0.1667, 0.666, 0.5233], ["Ga", 0.3337, 0.0006, 0.5237], ["Ga", 0.1675, 0.167, 0.5236], ["Ga", 0.3343, 0.5007, 0.523], ["Ga", 0.4998, 0.8338, 0.5235], ["Ga", 0.4997, 0.3325, 0.5247], ["Ga", 0.6677, 0.6678, 0.5237], ["Ga", 0.8329, 0.0002, 0.5234], ["Ga", 0.6664, 0.1678, 0.525], ["Ga", 0.832, 0.4983, 0.5243], ["Ga", 0.0, 0.8329, 0.5232], ["Ga", 0.0006, 0.3332, 0.523], ["N", 0.0, 0.5, 0.5106], ["N", 0.1667, 0.8333, 0.5106], ["N", 0.0, 0.0, 0.5106], ["N", 0.1667, 0.3333, 0.5106], ["N", 0.3333, 0.6667, 0.5106], ["N", 0.3333, 0.1667, 0.5106], ["N", 0.5, 0.5, 0.5106], ["N", 0.6667, 0.8333, 0.5106], ["N", 0.5, 0.0, 0.5106], ["N", 0.6667, 0.3333, 0.5106], ["N", 0.8333, 0.6667, 0.5106], ["N", 0.8333, 0.1667, 0.5106], ["Ga", 0.0, 0.5, 0.4703], ["Ga", 0.1667, 0.8333, 0.4703], ["Ga", 0.0, 0.0, 0.4703], ["Ga", 0.1667, 0.3333, 0.4703], ["Ga", 0.3333, 0.6667, 0.4703], ["Ga", 0.3333, 0.1667, 0.4703], ["Ga", 0.5, 0.5, 0.4703], ["Ga", 0.6667, 0.8333, 0.4703], ["Ga", 0.5, 0.0, 0.4703], ["Ga", 0.6667, 0.3333, 0.4703], ["Ga", 0.8333, 0.6667, 0.4703], ["Ga", 0.8333, 0.1667, 0.4703], ["N", 0.1667, 0.6667, 0.4572], ["N", 0.3333, 1.0, 0.4572], ["N", 0.1667, 0.1667, 0.4572], ["N", 0.3333, 0.5, 0.4572], ["N", 0.5, 0.8333, 0.4572], ["N", 0.5, 0.3333, 0.4572], ["N", 0.6667, 0.6667, 0.4572], ["N", 0.8333, 1.0, 0.4572], ["N", 0.6667, 0.1667, 0.4572], ["N", 0.8333, 0.5, 0.4572], ["N", 0.0, 0.8333, 0.4572], ["N", 1.0, 0.3333, 0.4572], ["Ga", 0.1667, 0.6667, 0.4169], ["Ga", 0.3333, 1.0, 0.4169], ["Ga", 0.1667, 0.1667, 0.4169], ["Ga", 0.3333, 0.5, 0.4169], ["Ga", 0.5, 0.8333, 0.4169], ["Ga", 0.5, 0.3333, 0.4169], ["Ga", 0.6667, 0.6667, 0.4169], ["Ga", 0.8333, 1.0, 0.4169], ["Ga", 0.6667, 0.1667, 0.4169], ["Ga", 0.8333, 0.5, 0.4169], ["Ga", 0.0, 0.8333, 0.4169], ["Ga", 1.0, 0.3333, 0.4169], ["N", 0.0, 0.5, 0.4037], ["N", 0.1667, 0.8333, 0.4037], ["N", 0.0, 0.0, 0.4037], ["N", 0.1667, 0.3333, 0.4037], ["N", 0.3333, 0.6667, 0.4037], ["N", 0.3333, 0.1667, 0.4037], ["N", 0.5, 0.5, 0.4037], ["N", 0.6667, 0.8333, 0.4037], ["N", 0.5, 0.0, 0.4037], ["N", 0.6667, 0.3333, 0.4037], ["N", 0.8333, 0.6667, 0.4037], ["N", 0.8333, 0.1667, 0.4037], ["Ga", 0.0, 0.5, 0.3635], ["Ga", 0.1667, 0.8333, 0.3635], ["Ga", 0.0, 0.0, 0.3635], ["Ga", 0.1667, 0.3333, 0.3635], ["Ga", 0.3333, 0.6667, 0.3635], ["Ga", 0.3333, 0.1667, 0.3635], ["Ga", 0.5, 0.5, 0.3635], ["Ga", 0.6667, 0.8333, 0.3635], ["Ga", 0.5, 0.0, 0.3635], ["Ga", 0.6667, 0.3333, 0.3635], ["Ga", 0.8333, 0.6667, 0.3635], ["Ga", 0.8333, 0.1667, 0.3635], ["N", 0.1667, 0.6667, 0.3503], ["N", 0.3333, 1.0, 0.3503], ["N", 0.1667, 0.1667, 0.3503], ["N", 0.3333, 0.5, 0.3503], ["N", 0.5, 0.8333, 0.3503], ["N", 0.5, 0.3333, 0.3503], ["N", 0.6667, 0.6667, 0.3503], ["N", 0.8333, 1.0, 0.3503], ["N", 0.6667, 0.1667, 0.3503], ["N", 0.8333, 0.5, 0.3503], ["N", 0.0, 0.8333, 0.3503], ["N", 1.0, 0.3333, 0.3503], ["H", 0.3333, 1.0, 0.3293], ["H", 0.1667, 0.1667, 0.3293], ["H", 0.3333, 0.5, 0.3293], ["H", 0.5, 0.8333, 0.3293], ["H", 0.6667, 0.6667, 0.3293], ["H", 0.6667, 0.1667, 0.3293], ["H", 0.8333, 0.5, 0.3293], ["H", 0.0, 0.8333, 0.3293], ["H", 1.0, 0.3333, 0.3293], ["Ga", 0.9997, 0.4975, 0.0002], ["Ga", 0.1729, 0.8345, 0.9989], ["Ga", 0.0037, 0.0011, 0.0016], ["Ga", 0.169, 0.3334, 0.0033], ["Ga", 0.3306, 0.66, 0.9974], ["Ga", 0.3373, 0.1684, 0.0036], ["Ga", 0.5044, 0.5023, 0.9987], ["Ga", 0.6714, 0.8327, 0.9988], ["Ga", 0.4979, 0.9956, 0.9988], ["Ga", 0.666, 0.3321, 0.001], ["Ga", 0.8364, 0.6689, 0.0002], ["Ga", 0.833, 0.1635, 0.0002], ["N", 0.1661, 0.6653, 0.0126], ["N", 0.3355, 0.9988, 0.0138], ["N", 0.1684, 0.1662, 0.0149], ["N", 0.3375, 0.5006, 0.0135], ["N", 0.5003, 0.8293, 0.011], ["N", 0.5044, 0.3369, 0.0141], ["N", 0.6711, 0.6692, 0.0134], ["N", 0.8355, 0.9998, 0.0131], ["N", 0.6653, 0.163, 0.0129], ["N", 0.8338, 0.4999, 0.0125], ["N", 0.0049, 0.8337, 0.013], ["N", 0.9979, 0.3303, 0.0139], ["Ga", 0.1671, 0.6667, 0.0528], ["Ga", 0.3335, 0.9989, 0.0536], ["Ga", 0.1667, 0.1664, 0.0545], ["Ga", 0.3351, 0.5014, 0.0533], ["Ga", 0.4998, 0.8324, 0.0522], ["Ga", 0.5013, 0.3351, 0.0539], ["Ga", 0.6671, 0.6671, 0.0532], ["Ga", 0.8332, 0.9997, 0.0534], ["Ga", 0.666, 0.1656, 0.0532], ["Ga", 0.8336, 0.5003, 0.0532], ["Ga", 0.0011, 0.8331, 0.0532], ["Ga", 0.9991, 0.3329, 0.0538], ["N", 0.0, 0.5, 0.0666], ["N", 0.1667, 0.8333, 0.0666], ["N", 0.0, 0.0, 0.0666], ["N", 0.1667, 0.3333, 0.0666], ["N", 0.3333, 0.6667, 0.0666], ["N", 0.3333, 0.1667, 0.0666], ["N", 0.5, 0.5, 0.0666], ["N", 0.6667, 0.8333, 0.0666], ["N", 0.5, 0.0, 0.0666], ["N", 0.6667, 0.3333, 0.0666], ["N", 0.8333, 0.6667, 0.0666], ["N", 0.8333, 0.1667, 0.0666], ["Ga", 0.0, 0.5, 0.1069], ["Ga", 0.1667, 0.8333, 0.1069], ["Ga", 0.0, 0.0, 0.1069], ["Ga", 0.1667, 0.3333, 0.1069], ["Ga", 0.3333, 0.6667, 0.1069], ["Ga", 0.3333, 0.1667, 0.1069], ["Ga", 0.5, 0.5, 0.1069], ["Ga", 0.6667, 0.8333, 0.1069], ["Ga", 0.5, 0.0, 0.1069], ["Ga", 0.6667, 0.3333, 0.1069], ["Ga", 0.8333, 0.6667, 0.1069], ["Ga", 0.8333, 0.1667, 0.1069], ["N", 0.1667, 0.6667, 0.12], ["N", 0.3333, 1.0, 0.12], ["N", 0.1667, 0.1667, 0.12], ["N", 0.3333, 0.5, 0.12], ["N", 0.5, 0.8333, 0.12], ["N", 0.5, 0.3333, 0.12], ["N", 0.6667, 0.6667, 0.12], ["N", 0.8333, 1.0, 0.12], ["N", 0.6667, 0.1667, 0.12], ["N", 0.8333, 0.5, 0.12], ["N", 0.0, 0.8333, 0.12], ["N", 1.0, 0.3333, 0.12], ["Ga", 0.1667, 0.6667, 0.1603], ["Ga", 0.3333, 1.0, 0.1603], ["Ga", 0.1667, 0.1667, 0.1603], ["Ga", 0.3333, 0.5, 0.1603], ["Ga", 0.5, 0.8333, 0.1603], ["Ga", 0.5, 0.3333, 0.1603], ["Ga", 0.6667, 0.6667, 0.1603], ["Ga", 0.8333, 1.0, 0.1603], ["Ga", 0.6667, 0.1667, 0.1603], ["Ga", 0.8333, 0.5, 0.1603], ["Ga", 0.0, 0.8333, 0.1603], ["Ga", 1.0, 0.3333, 0.1603], ["N", 0.0, 0.5, 0.1734], ["N", 0.1667, 0.8333, 0.1734], ["N", 0.0, 0.0, 0.1734], ["N", 0.1667, 0.3333, 0.1734], ["N", 0.3333, 0.6667, 0.1734], ["N", 0.3333, 0.1667, 0.1734], ["N", 0.5, 0.5, 0.1734], ["N", 0.6667, 0.8333, 0.1734], ["N", 0.5, 0.0, 0.1734], ["N", 0.6667, 0.3333, 0.1734], ["N", 0.8333, 0.6667, 0.1734], ["N", 0.8333, 0.1667, 0.1734], ["Ga", 0.0, 0.5, 0.2137], ["Ga", 0.1667, 0.8333, 0.2137], ["Ga", 0.0, 0.0, 0.2137], ["Ga", 0.1667, 0.3333, 0.2137], ["Ga", 0.3333, 0.6667, 0.2137], ["Ga", 0.3333, 0.1667, 0.2137], ["Ga", 0.5, 0.5, 0.2137], ["Ga", 0.6667, 0.8333, 0.2137], ["Ga", 0.5, 0.0, 0.2137], ["Ga", 0.6667, 0.3333, 0.2137], ["Ga", 0.8333, 0.6667, 0.2137], ["Ga", 0.8333, 0.1667, 0.2137], ["N", 0.1667, 0.6667, 0.2269], ["N", 0.3333, 1.0, 0.2269], ["N", 0.1667, 0.1667, 0.2269], ["N", 0.3333, 0.5, 0.2269], ["N", 0.5, 0.8333, 0.2269], ["N", 0.5, 0.3333, 0.2269], ["N", 0.6667, 0.6667, 0.2269], ["N", 0.8333, 1.0, 0.2269], ["N", 0.6667, 0.1667, 0.2269], ["N", 0.8333, 0.5, 0.2269], ["N", 0.0, 0.8333, 0.2269], ["N", 1.0, 0.3333, 0.2269], ["H", 0.3333, 1.0, 0.2479], ["H", 0.1667, 0.1667, 0.2479], ["H", 0.3333, 0.5, 0.2479], ["H", 0.5, 0.8333, 0.2479], ["H", 0.6667, 0.6667, 0.2479], ["H", 0.6667, 0.1667, 0.2479], ["H", 0.8333, 0.5, 0.2479], ["H", 0.0, 0.8333, 0.2479], ["H", 1.0, 0.3333, 0.2479], ["Ga", 0.4933, 0.1776, 0.9474], ["O", 0.401, 0.6631, 0.8153], ["O", 0.1611, 0.3201, 0.9653], ["O", 0.4279, 0.1028, 0.6631], ["Ga", 0.561, 0.755, 0.8339], ["Ga", 0.4826, 0.8307, 0.6332], ["N", 0.1207, 0.4219, 0.9105], ["O", 0.98, 0.108, 0.8064], ["Ga", 0.4417, 0.9713, 0.6862], ["N", 0.417, 0.0911, 0.9151], ["Ga", 0.6063, 0.0667, 0.7567], ["O", 0.9148, 0.277, 0.8536], ["Ga", 0.1886, 0.1818, 0.9509], ["O", 0.1954, 0.1902, 0.9141], ["O", 0.3976, 0.3793, 0.6566], ["O", 0.6328, 0.6465, 0.8547], ["O", 0.0866, 0.199, 0.6541], ["O", 0.2289, 0.3765, 0.7118], ["O", 0.1955, 0.9526, 0.7619], ["O", 0.7098, 0.8433, 0.9608], ["Ga", 0.3682, 0.5236, 0.6333], ["Ga", 0.0161, 0.8464, 0.9482], ["Ga", 0.2151, 0.2221, 0.7307], ["Ga", 0.9466, 0.2837, 0.8948], ["Ga", 0.1438, 0.9434, 0.6947], ["O", 0.5021, 0.7023, 0.6554], ["O", 0.9778, 0.9824, 0.6129], ["O", 0.3921, 0.5719, 0.899], ["O", 0.2026, 0.5094, 0.862], ["O", 0.8671, 0.6925, 0.8208], ["O", 0.5354, 0.523, 0.9624], ["O", 0.4767, 0.0013, 0.9608], ["O", 0.5156, 0.9262, 0.7291], ["O", 0.8236, 0.9747, 0.6645], ["O", 0.6257, 0.3612, 0.6227], ["Ga", 0.929, 0.1965, 0.7439], ["O", 0.6233, 0.9053, 0.9119], ["O", 0.0199, 0.8795, 0.9119], ["Ga", 0.0378, 0.0411, 0.8906], ["O", 0.2901, 0.6317, 0.9611], ["Ga", 0.3078, 0.8694, 0.7474], ["N", 0.0714, 0.3765, 0.7593], ["O", 0.462, 0.9696, 0.6152], ["O", 0.6298, 0.2536, 0.7576], ["O", 0.6091, 0.4969, 0.7856], ["O", 0.3307, 0.8225, 0.6591], ["Ga", 0.5842, 0.3102, 0.7943], ["O", 0.8968, 0.2937, 0.6633], ["N", 0.9809, 0.7928, 0.7168], ["Ga", 0.7709, 0.6534, 0.7055], ["O", 0.2083, 0.48, 0.6585], ["Ga", 0.2457, 0.3764, 0.8895], ["O", 0.1062, 0.2132, 0.8693], ["O", 0.2009, 0.3739, 0.6121], ["O", 0.8927, 0.09, 0.9056], ["O", 0.1329, 0.9354, 0.6572], ["O", 0.6952, 0.6425, 0.9089], ["Ga", 0.6797, 0.6667, 0.9453], ["O", 0.877, 0.9144, 0.8681], ["O", 0.0025, 0.482, 0.6139], ["Ga", 0.449, 0.2516, 0.6415], ["N", 0.0462, 0.1123, 0.7503], ["Ga", 0.7277, 0.9418, 0.8813], ["O", 0.9911, 0.7143, 0.8638], ["O", 0.731, 0.3409, 0.8148], ["O", 0.7931, 0.4729, 0.7011], ["Ga", 0.2328, 0.3192, 0.6767], ["O", 0.6042, 0.9877, 0.673], ["Ga", 0.1514, 0.4688, 0.9476], ["Ga", 0.2464, 0.6164, 0.894], ["Ga", 0.0489, 0.7178, 0.8262], ["O", 0.6867, 0.801, 0.8046], ["O", 0.6752, 0.7701, 0.7087], ["Ga", 0.0136, 0.6467, 0.6276], ["O", 0.4093, 0.3566, 0.8827], ["O", 0.6655, 0.8789, 0.6137], ["O", 0.1913, 0.0207, 0.8735], ["Ga", 0.5407, 0.5541, 0.8878], ["Ga", 0.5116, 0.7551, 0.7231], ["O", 0.3426, 0.668, 0.7044], ["Ga", 0.0492, 0.5248, 0.7752], ["Ga", 0.4907, 0.4884, 0.7565], ["O", 0.8503, 0.6471, 0.615], ["O", 0.1764, 0.8501, 0.9604], ["O", 0.8998, 0.5324, 0.7552], ["O", 0.6374, 0.517, 0.7315], ["Ga", 0.1399, 0.2701, 0.7806], ["O", 0.0738, 0.5323, 0.7068], ["O", 0.1582, 0.8068, 0.6127], ["Ga", 0.7507, 0.999, 0.9378], ["Ga", 0.8378, 0.0096, 0.6271], ["Ga", 0.3384, 0.9065, 0.9316], ["O", 0.7701, 0.073, 0.768], ["O", 0.0338, 0.0142, 0.9633], ["Ga", 0.2288, 0.5441, 0.8259], ["Ga", 0.2242, 0.5292, 0.7323], ["Ga", 0.9231, 0.446, 0.6828], ["O", 0.8615, 0.8338, 0.7704], ["O", 0.3483, 0.1929, 0.9658], ["Ga", 0.3082, 0.0108, 0.7957], ["N", 0.3017, 0.1262, 0.6174], ["O", 0.53, 0.5441, 0.6137], ["Ga", 0.0418, 0.3416, 0.634], ["Ga", 0.7878, 0.1153, 0.6811], ["O", 0.853, 0.696, 0.9618], ["O", 0.8112, 0.1515, 0.9613], ["O", 0.6258, 0.9185, 0.8513], ["Ga", 0.3387, 0.1668, 0.8929], ["O", 0.2889, 0.9178, 0.7096], ["Ga", 0.1336, 0.8403, 0.8873], ["N", 0.2397, 0.7733, 0.9042], ["O", 0.3563, 0.6681, 0.613], ["Ga", 0.8311, 0.7359, 0.8576], ["O", 0.9822, 0.4557, 0.9624], ["O", 0.4112, 0.1916, 0.8051], ["O", 0.4364, 0.9759, 0.7752], ["O", 0.2183, 0.1371, 0.6991], ["N", 0.1872, 0.6752, 0.7519], ["O", 0.8032, 0.2963, 0.9098], ["Ga", 0.891, 0.392, 0.8301], ["Ga", 0.2998, 0.9566, 0.6352], ["O", 0.7289, 0.6511, 0.6665], ["Ga", 0.8188, 0.3172, 0.9459], ["O", 0.8165, 0.1872, 0.7157], ["Ga", 0.8244, 0.9665, 0.7894], ["Ga", 0.7495, 0.6792, 0.7935], ["O", 0.4301, 0.6103, 0.7486], ["Ga", 0.0222, 0.9234, 0.7498], ["Ga", 0.7315, 0.415, 0.7374], ["Ga", 0.6735, 0.791, 0.6708], ["Ga", 0.6782, 0.5489, 0.6335], ["Ga", 0.131, 0.078, 0.6364], ["Ga", 0.0364, 0.6578, 0.7289], ["O", 0.6623, 0.313, 0.9622], ["O", 0.1782, 0.3589, 0.8146], ["O", 0.2048, 0.8759, 0.8198], ["N", 0.0531, 0.5487, 0.8147], ["O", 0.0369, 0.6157, 0.6632], ["O", 0.3244, 0.3192, 0.7612], ["Ga", 0.2209, 0.641, 0.6756], ["O", 0.8872, 0.184, 0.6138], ["Ga", 0.0372, 0.2226, 0.8367]]}, "structure_after_r2scan": {"lattice_angstrom": [[9.567, 5.524, 0.0], [-9.567, 5.524, 0.0], [0.0, 0.0, 48.611]], "sites_fractional": [["Ga", 0.0002, 0.495, 0.576], ["Ga", 0.1679, 0.8321, 0.5754], ["Ga", 0.9979, 0.9995, 0.575], ["Ga", 0.1722, 0.3387, 0.5757], ["Ga", 0.3328, 0.6666, 0.5763], ["Ga", 0.3262, 0.1622, 0.5793], ["Ga", 0.5023, 0.5058, 0.5764], ["Ga", 0.6629, 0.8368, 0.5766], ["Ga", 0.4949, 0.9977, 0.5781], ["Ga", 0.6603, 0.3372, 0.5816], ["Ga", 0.8366, 0.6683, 0.5765], ["Ga", 0.8382, 0.1721, 0.5767], ["N", 0.165, 0.6639, 0.5631], ["N", 0.3323, 0.0013, 0.5636], ["N", 0.1655, 0.1671, 0.5638], ["N", 0.3385, 0.5041, 0.5625], ["N", 0.4984, 0.8357, 0.5631], ["N", 0.4962, 0.3326, 0.5658], ["N", 0.6718, 0.6727, 0.5642], ["N", 0.8313, 0.0018, 0.5633], ["N", 0.6655, 0.1712, 0.5673], ["N", 0.829, 0.4956, 0.565], ["N", 0.0006, 0.8334, 0.5633], ["N", 0.0027, 0.3335, 0.5626], ["Ga", 0.1668, 0.6661, 0.5234], ["Ga", 0.3335, 0.0007, 0.5239], ["Ga", 0.1674, 0.1671, 0.5238], ["Ga", 0.3342, 0.5009, 0.5232], ["Ga", 0.4997, 0.8338, 0.5236], ["Ga", 0.4995, 0.3326, 0.5248], ["Ga", 0.6675, 0.6679, 0.5238], ["Ga", 0.8328, 0.0002, 0.5235], ["Ga", 0.6661, 0.1678, 0.5251], ["Ga", 0.8319, 0.4984, 0.5244], ["Ga", 0.0, 0.8331, 0.5233], ["Ga", 0.0006, 0.3334, 0.5231], ["N", 0.0, 0.5, 0.5106], ["N", 0.1667, 0.8333, 0.5106], ["N", 0.0, 0.0, 0.5106], ["N", 0.1667, 0.3333, 0.5106], ["N", 0.3333, 0.6667, 0.5106], ["N", 0.3333, 0.1667, 0.5106], ["N", 0.5, 0.5, 0.5106], ["N", 0.6667, 0.8333, 0.5106], ["N", 0.5, 0.0, 0.5106], ["N", 0.6667, 0.3333, 0.5106], ["N", 0.8333, 0.6667, 0.5106], ["N", 0.8333, 0.1667, 0.5106], ["Ga", 0.0, 0.5, 0.4703], ["Ga", 0.1667, 0.8333, 0.4703], ["Ga", 0.0, 0.0, 0.4703], ["Ga", 0.1667, 0.3333, 0.4703], ["Ga", 0.3333, 0.6667, 0.4703], ["Ga", 0.3333, 0.1667, 0.4703], ["Ga", 0.5, 0.5, 0.4703], ["Ga", 0.6667, 0.8333, 0.4703], ["Ga", 0.5, 0.0, 0.4703], ["Ga", 0.6667, 0.3333, 0.4703], ["Ga", 0.8333, 0.6667, 0.4703], ["Ga", 0.8333, 0.1667, 0.4703], ["N", 0.1667, 0.6667, 0.4572], ["N", 0.3333, 1.0, 0.4572], ["N", 0.1667, 0.1667, 0.4572], ["N", 0.3333, 0.5, 0.4572], ["N", 0.5, 0.8333, 0.4572], ["N", 0.5, 0.3333, 0.4572], ["N", 0.6667, 0.6667, 0.4572], ["N", 0.8333, 1.0, 0.4572], ["N", 0.6667, 0.1667, 0.4572], ["N", 0.8333, 0.5, 0.4572], ["N", 0.0, 0.8333, 0.4572], ["N", 1.0, 0.3333, 0.4572], ["Ga", 0.1667, 0.6667, 0.4169], ["Ga", 0.3333, 1.0, 0.4169], ["Ga", 0.1667, 0.1667, 0.4169], ["Ga", 0.3333, 0.5, 0.4169], ["Ga", 0.5, 0.8333, 0.4169], ["Ga", 0.5, 0.3333, 0.4169], ["Ga", 0.6667, 0.6667, 0.4169], ["Ga", 0.8333, 1.0, 0.4169], ["Ga", 0.6667, 0.1667, 0.4169], ["Ga", 0.8333, 0.5, 0.4169], ["Ga", 0.0, 0.8333, 0.4169], ["Ga", 1.0, 0.3333, 0.4169], ["N", 0.0, 0.5, 0.4037], ["N", 0.1667, 0.8333, 0.4037], ["N", 0.0, 0.0, 0.4037], ["N", 0.1667, 0.3333, 0.4037], ["N", 0.3333, 0.6667, 0.4037], ["N", 0.3333, 0.1667, 0.4037], ["N", 0.5, 0.5, 0.4037], ["N", 0.6667, 0.8333, 0.4037], ["N", 0.5, 0.0, 0.4037], ["N", 0.6667, 0.3333, 0.4037], ["N", 0.8333, 0.6667, 0.4037], ["N", 0.8333, 0.1667, 0.4037], ["Ga", 0.0, 0.5, 0.3635], ["Ga", 0.1667, 0.8333, 0.3635], ["Ga", 0.0, 0.0, 0.3635], ["Ga", 0.1667, 0.3333, 0.3635], ["Ga", 0.3333, 0.6667, 0.3635], ["Ga", 0.3333, 0.1667, 0.3635], ["Ga", 0.5, 0.5, 0.3635], ["Ga", 0.6667, 0.8333, 0.3635], ["Ga", 0.5, 0.0, 0.3635], ["Ga", 0.6667, 0.3333, 0.3635], ["Ga", 0.8333, 0.6667, 0.3635], ["Ga", 0.8333, 0.1667, 0.3635], ["N", 0.1667, 0.6667, 0.3503], ["N", 0.3333, 1.0, 0.3503], ["N", 0.1667, 0.1667, 0.3503], ["N", 0.3333, 0.5, 0.3503], ["N", 0.5, 0.8333, 0.3503], ["N", 0.5, 0.3333, 0.3503], ["N", 0.6667, 0.6667, 0.3503], ["N", 0.8333, 1.0, 0.3503], ["N", 0.6667, 0.1667, 0.3503], ["N", 0.8333, 0.5, 0.3503], ["N", 0.0, 0.8333, 0.3503], ["N", 1.0, 0.3333, 0.3503], ["H", 0.3333, 1.0, 0.3293], ["H", 0.1667, 0.1667, 0.3293], ["H", 0.3333, 0.5, 0.3293], ["H", 0.5, 0.8333, 0.3293], ["H", 0.6667, 0.6667, 0.3293], ["H", 0.6667, 0.1667, 0.3293], ["H", 0.8333, 0.5, 0.3293], ["H", 0.0, 0.8333, 0.3293], ["H", 1.0, 0.3333, 0.3293], ["Ga", 0.9991, 0.4978, 0.0], ["Ga", 0.1707, 0.8345, 0.9991], ["Ga", 0.0018, 0.0003, 0.0016], ["Ga", 0.1674, 0.3331, 0.003], ["Ga", 0.3294, 0.6598, 0.9974], ["Ga", 0.3361, 0.168, 0.0035], ["Ga", 0.5025, 0.5019, 0.999], ["Ga", 0.6701, 0.8325, 0.999], ["Ga", 0.4964, 0.9949, 0.9992], ["Ga", 0.6648, 0.3314, 0.0009], ["Ga", 0.8342, 0.6681, 1.0], ["Ga", 0.8315, 0.1634, 0.0001], ["N", 0.1653, 0.6655, 0.0126], ["N", 0.3339, 0.9986, 0.014], ["N", 0.1672, 0.1659, 0.0147], ["N", 0.3356, 0.4999, 0.0135], ["N", 0.4991, 0.8286, 0.0112], ["N", 0.5034, 0.3366, 0.0141], ["N", 0.6699, 0.6688, 0.0135], ["N", 0.8343, 0.9999, 0.0131], ["N", 0.6644, 0.1628, 0.0131], ["N", 0.8328, 0.4996, 0.0124], ["N", 0.0026, 0.8329, 0.0131], ["N", 0.9971, 0.3304, 0.0138], ["Ga", 0.1669, 0.6668, 0.0528], ["Ga", 0.3333, 0.999, 0.0537], ["Ga", 0.1665, 0.1665, 0.0544], ["Ga", 0.3347, 0.5012, 0.0532], ["Ga", 0.4996, 0.8321, 0.0523], ["Ga", 0.5011, 0.335, 0.0538], ["Ga", 0.667, 0.6671, 0.0532], ["Ga", 0.833, 0.9998, 0.0534], ["Ga", 0.6659, 0.1657, 0.0532], ["Ga", 0.8335, 0.5003, 0.0531], ["Ga", 0.0007, 0.8329, 0.0532], ["Ga", 0.9991, 0.3329, 0.0537], ["N", 0.0, 0.5, 0.0666], ["N", 0.1667, 0.8333, 0.0666], ["N", 0.0, 0.0, 0.0666], ["N", 0.1667, 0.3333, 0.0666], ["N", 0.3333, 0.6667, 0.0666], ["N", 0.3333, 0.1667, 0.0666], ["N", 0.5, 0.5, 0.0666], ["N", 0.6667, 0.8333, 0.0666], ["N", 0.5, 0.0, 0.0666], ["N", 0.6667, 0.3333, 0.0666], ["N", 0.8333, 0.6667, 0.0666], ["N", 0.8333, 0.1667, 0.0666], ["Ga", 0.0, 0.5, 0.1069], ["Ga", 0.1667, 0.8333, 0.1069], ["Ga", 0.0, 0.0, 0.1069], ["Ga", 0.1667, 0.3333, 0.1069], ["Ga", 0.3333, 0.6667, 0.1069], ["Ga", 0.3333, 0.1667, 0.1069], ["Ga", 0.5, 0.5, 0.1069], ["Ga", 0.6667, 0.8333, 0.1069], ["Ga", 0.5, 0.0, 0.1069], ["Ga", 0.6667, 0.3333, 0.1069], ["Ga", 0.8333, 0.6667, 0.1069], ["Ga", 0.8333, 0.1667, 0.1069], ["N", 0.1667, 0.6667, 0.12], ["N", 0.3333, 1.0, 0.12], ["N", 0.1667, 0.1667, 0.12], ["N", 0.3333, 0.5, 0.12], ["N", 0.5, 0.8333, 0.12], ["N", 0.5, 0.3333, 0.12], ["N", 0.6667, 0.6667, 0.12], ["N", 0.8333, 1.0, 0.12], ["N", 0.6667, 0.1667, 0.12], ["N", 0.8333, 0.5, 0.12], ["N", 0.0, 0.8333, 0.12], ["N", 1.0, 0.3333, 0.12], ["Ga", 0.1667, 0.6667, 0.1603], ["Ga", 0.3333, 1.0, 0.1603], ["Ga", 0.1667, 0.1667, 0.1603], ["Ga", 0.3333, 0.5, 0.1603], ["Ga", 0.5, 0.8333, 0.1603], ["Ga", 0.5, 0.3333, 0.1603], ["Ga", 0.6667, 0.6667, 0.1603], ["Ga", 0.8333, 1.0, 0.1603], ["Ga", 0.6667, 0.1667, 0.1603], ["Ga", 0.8333, 0.5, 0.1603], ["Ga", 0.0, 0.8333, 0.1603], ["Ga", 1.0, 0.3333, 0.1603], ["N", 0.0, 0.5, 0.1734], ["N", 0.1667, 0.8333, 0.1734], ["N", 0.0, 0.0, 0.1734], ["N", 0.1667, 0.3333, 0.1734], ["N", 0.3333, 0.6667, 0.1734], ["N", 0.3333, 0.1667, 0.1734], ["N", 0.5, 0.5, 0.1734], ["N", 0.6667, 0.8333, 0.1734], ["N", 0.5, 0.0, 0.1734], ["N", 0.6667, 0.3333, 0.1734], ["N", 0.8333, 0.6667, 0.1734], ["N", 0.8333, 0.1667, 0.1734], ["Ga", 0.0, 0.5, 0.2137], ["Ga", 0.1667, 0.8333, 0.2137], ["Ga", 0.0, 0.0, 0.2137], ["Ga", 0.1667, 0.3333, 0.2137], ["Ga", 0.3333, 0.6667, 0.2137], ["Ga", 0.3333, 0.1667, 0.2137], ["Ga", 0.5, 0.5, 0.2137], ["Ga", 0.6667, 0.8333, 0.2137], ["Ga", 0.5, 0.0, 0.2137], ["Ga", 0.6667, 0.3333, 0.2137], ["Ga", 0.8333, 0.6667, 0.2137], ["Ga", 0.8333, 0.1667, 0.2137], ["N", 0.1667, 0.6667, 0.2269], ["N", 0.3333, 1.0, 0.2269], ["N", 0.1667, 0.1667, 0.2269], ["N", 0.3333, 0.5, 0.2269], ["N", 0.5, 0.8333, 0.2269], ["N", 0.5, 0.3333, 0.2269], ["N", 0.6667, 0.6667, 0.2269], ["N", 0.8333, 1.0, 0.2269], ["N", 0.6667, 0.1667, 0.2269], ["N", 0.8333, 0.5, 0.2269], ["N", 0.0, 0.8333, 0.2269], ["N", 1.0, 0.3333, 0.2269], ["H", 0.3333, 1.0, 0.2479], ["H", 0.1667, 0.1667, 0.2479], ["H", 0.3333, 0.5, 0.2479], ["H", 0.5, 0.8333, 0.2479], ["H", 0.6667, 0.6667, 0.2479], ["H", 0.6667, 0.1667, 0.2479], ["H", 0.8333, 0.5, 0.2479], ["H", 0.0, 0.8333, 0.2479], ["H", 1.0, 0.3333, 0.2479], ["Ga", 0.4899, 0.1723, 0.9475], ["O", 0.3869, 0.6553, 0.8183], ["O", 0.1596, 0.3192, 0.965], ["O", 0.4259, 0.1047, 0.6642], ["Ga", 0.5511, 0.7554, 0.8347], ["Ga", 0.4807, 0.8349, 0.6341], ["N", 0.1237, 0.4198, 0.9099], ["O", 0.9688, 0.1125, 0.8062], ["Ga", 0.4387, 0.9705, 0.6874], ["N", 0.4138, 0.0831, 0.9155], ["Ga", 0.596, 0.0702, 0.7548], ["O", 0.9042, 0.2754, 0.854], ["Ga", 0.1849, 0.1783, 0.9512], ["O", 0.1914, 0.1845, 0.9142], ["O", 0.3934, 0.3802, 0.6571], ["O", 0.6314, 0.6486, 0.8535], ["O", 0.0826, 0.2009, 0.6544], ["O", 0.2228, 0.3808, 0.712], ["O", 0.1806, 0.9538, 0.7628], ["O", 0.707, 0.8431, 0.961], ["Ga", 0.3652, 0.5264, 0.6338], ["Ga", 0.0104, 0.8437, 0.9479], ["Ga", 0.2057, 0.2269, 0.7314], ["Ga", 0.9451, 0.2861, 0.8941], ["Ga", 0.1369, 0.9476, 0.6949], ["O", 0.4965, 0.7024, 0.6559], ["O", 0.9764, 0.9845, 0.6132], ["O", 0.3699, 0.56, 0.8856], ["O", 0.1341, 0.5543, 0.8598], ["O", 0.8678, 0.7102, 0.819], ["O", 0.5274, 0.5233, 0.9625], ["O", 0.4719, 0.9976, 0.9616], ["O", 0.5168, 0.9366, 0.7258], ["O", 0.8211, 0.9765, 0.6647], ["O", 0.6223, 0.363, 0.6232], ["Ga", 0.9186, 0.199, 0.7434], ["O", 0.6208, 0.9055, 0.9125], ["O", 0.0106, 0.8767, 0.9118], ["Ga", 0.0333, 0.0391, 0.89], ["O", 0.2887, 0.6308, 0.961], ["Ga", 0.2863, 0.8705, 0.7475], ["N", 0.06, 0.3792, 0.7588], ["O", 0.4575, 0.9702, 0.6153], ["O", 0.6255, 0.2583, 0.758], ["O", 0.6021, 0.5021, 0.7857], ["O", 0.3254, 0.8241, 0.6597], ["Ga", 0.583, 0.3182, 0.7955], ["O", 0.8908, 0.2955, 0.6629], ["N", 0.9714, 0.7964, 0.7166], ["Ga", 0.7621, 0.6565, 0.7057], ["O", 0.2035, 0.4817, 0.6586], ["Ga", 0.2441, 0.3609, 0.8921], ["O", 0.1029, 0.2167, 0.8692], ["O", 0.1985, 0.3761, 0.6123], ["O", 0.8897, 0.0921, 0.9057], ["O", 0.1304, 0.9401, 0.6575], ["O", 0.6761, 0.6413, 0.9088], ["Ga", 0.672, 0.6658, 0.9452], ["O", 0.8723, 0.9193, 0.8676], ["O", 0.0012, 0.4845, 0.614], ["Ga", 0.4464, 0.253, 0.6424], ["N", 0.0356, 0.1163, 0.7501], ["Ga", 0.7232, 0.9459, 0.8814], ["O", 0.9825, 0.7179, 0.863], ["O", 0.7213, 0.352, 0.8187], ["O", 0.7845, 0.4748, 0.7006], ["Ga", 0.2286, 0.3202, 0.6772], ["O", 0.5983, 0.9876, 0.6707], ["Ga", 0.1496, 0.4686, 0.9472], ["Ga", 0.2266, 0.6099, 0.8922], ["Ga", 0.0433, 0.7204, 0.8256], ["O", 0.6748, 0.8056, 0.8047], ["O", 0.6671, 0.7719, 0.7085], ["Ga", 0.0099, 0.6486, 0.6276], ["O", 0.4109, 0.3498, 0.885], ["O", 0.6635, 0.8806, 0.614], ["O", 0.1863, 0.0172, 0.874], ["Ga", 0.5327, 0.5506, 0.8853], ["Ga", 0.5033, 0.758, 0.7227], ["O", 0.3339, 0.6708, 0.7046], ["Ga", 0.0329, 0.5251, 0.7738], ["Ga", 0.4815, 0.4926, 0.7568], ["O", 0.8462, 0.6474, 0.615], ["O", 0.1705, 0.8493, 0.9609], ["O", 0.8869, 0.5357, 0.754], ["O", 0.625, 0.5179, 0.731], ["Ga", 0.1287, 0.2786, 0.7812], ["O", 0.0643, 0.5326, 0.7065], ["O", 0.1551, 0.8091, 0.613], ["Ga", 0.7509, 0.9991, 0.9379], ["Ga", 0.8361, 0.0111, 0.6274], ["Ga", 0.3308, 0.9001, 0.9324], ["O", 0.7587, 0.0771, 0.7674], ["O", 0.0298, 0.0121, 0.9634], ["Ga", 0.2085, 0.5539, 0.827], ["Ga", 0.2141, 0.5326, 0.7322], ["Ga", 0.9142, 0.4463, 0.6825], ["O", 0.8459, 0.8389, 0.7692], ["O", 0.3454, 0.1904, 0.9657], ["Ga", 0.3028, 0.0138, 0.7956], ["N", 0.3003, 0.1283, 0.6179], ["O", 0.5266, 0.5456, 0.6139], ["Ga", 0.0394, 0.3434, 0.6342], ["Ga", 0.7802, 0.1163, 0.6801], ["O", 0.8463, 0.6938, 0.9615], ["O", 0.809, 0.1518, 0.9613], ["O", 0.6183, 0.9199, 0.8519], ["Ga", 0.3379, 0.1582, 0.893], ["O", 0.2803, 0.9214, 0.71], ["Ga", 0.1244, 0.8336, 0.8875], ["N", 0.227, 0.7664, 0.9059], ["O", 0.3549, 0.6714, 0.6134], ["Ga", 0.8284, 0.7437, 0.8556], ["O", 0.9814, 0.4554, 0.9623], ["O", 0.4082, 0.1943, 0.8046], ["O", 0.4258, 0.977, 0.7731], ["O", 0.2117, 0.1415, 0.6998], ["N", 0.174, 0.6765, 0.7513], ["O", 0.8067, 0.3048, 0.9097], ["Ga", 0.8881, 0.4023, 0.8318], ["Ga", 0.2974, 0.9588, 0.636], ["O", 0.7239, 0.6536, 0.6665], ["Ga", 0.8171, 0.3174, 0.9459], ["O", 0.8073, 0.1886, 0.7147], ["Ga", 0.8121, 0.971, 0.7891], ["Ga", 0.7403, 0.6862, 0.793], ["O", 0.4239, 0.6172, 0.7491], ["Ga", 0.0093, 0.9274, 0.7495], ["Ga", 0.7191, 0.4168, 0.7368], ["Ga", 0.6694, 0.7933, 0.6706], ["Ga", 0.6746, 0.5506, 0.6336], ["Ga", 0.1294, 0.0819, 0.6365], ["Ga", 0.0245, 0.6588, 0.7279], ["O", 0.6595, 0.3104, 0.9622], ["O", 0.1626, 0.3673, 0.8158], ["O", 0.2033, 0.8765, 0.8194], ["N", 0.0359, 0.5513, 0.8119], ["O", 0.0295, 0.6169, 0.6631], ["O", 0.3131, 0.3253, 0.7621], ["Ga", 0.213, 0.6414, 0.6755], ["O", 0.8855, 0.1851, 0.6139], ["Ga", 0.0262, 0.2231, 0.8369]]}, "definitions": "The barrier for holes is the channel's valence edge less the insulator's, and that for electrons is the insulator's conduction edge less the channel's. By our own rule, the glass's valence edge passes over one filled level for every 20 anions, which in oxides usually puts it 0.2 to 0.7 eV under the highest, and with nitrogen can put it further. Its conduction edge passes over up to as many empty levels that are spread over fewer than ten atoms.", "run_times": ["r²SCAN and HSE06 on the channel's crystal (4 atoms): 11 s on 16 vCPUs (Intel Xeon).", "melt, quench and vibrations of the glass with PET-MAD, 6 runs (124 atoms): 2,705 to 3,780 s each on 4 vCPUs (AMD EPYC).", "r²SCAN relaxation of the glass in the DFT code, 6 runs (124 atoms): 162 to 2,187 s each on 16 vCPUs (AMD EPYC, Intel Xeon).", "levels of the glass in the DFT code, once with HSE06 and twice with dielectric-dependent PBE0, 6 runs (124 atoms): 413 to 1,172 s each on 16 vCPUs (AMD EPYC, Intel Xeon).", "melt and quench of the insulator on the channel with PET-MAD, 10 runs (310 atoms): 1,647 to 2,673 s each on 16 vCPUs (AMD EPYC).", "r²SCAN relaxation of the stack in the DFT code, 10 runs (400 atoms): 350 to 1,245 s each on 16 vCPUs (AMD EPYC, Intel Xeon)."]}